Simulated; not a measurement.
{"formula": "SrCu2O4", "space_group": "I4_1/a", "property": "spin–orbit splittings at the band edges", "method": {"name": "r²SCAN with spin–orbit coupling", "program": "dft", "known_error": "In our tests on 11 semiconductors with no atom heavier than tellurium, r²SCAN's split-off energies were typically 5% under the measured ones (in Carrier and Wei, arXiv:cond-mat/0403409), while its gaps are usually too narrow, and its spin splittings have had only one test against measurement (Sakano et al., arXiv:1205.3005)."}, "notes": ["The bands, and so the gap, were made self-consistent with spin–orbit coupling, with no atom moved.", "The crystal has an inversion, which with time reversal keeps every level twofold, so no band's spins are split.", "Coordinates of k are in the reciprocal axes of the conventional cell.", "The remaining notes are on the crystal's structure and ground state.", "In our tests on oxides and fluorides of Cu or Ag that is beyond divalent, the gap in r²SCAN was typically 45 to 65% narrower than HSE06's, which may itself be too wide."], "values": {"r²SCAN_gap_without_the_coupling_eV": 1.02, "r²SCAN_gap_with_the_coupling_eV": 1.02, "valence_top_at": "near k = (0.08, 0.47, 0.26)", "conduction_bottom_at": "Γ", "valence_spin_splitting_meV": 0, "valence_spin_splitting_coefficient_α_eV_Å": 0, "conduction_spin_splitting_meV": 0, "conduction_spin_splitting_coefficient_α_eV_Å": 0}, "structure": {"origin_choice": 2, "cell": {"a": 5.954, "c": 9.463}, "sites": [["Sr", "4a", 0, 0.25, 0.125], ["Cu", "8d", 0, 0, 0.5], ["O", "16f", 0.1425, 0.0103, 0.3282]], "relaxed_in": "r²SCAN", "starting_structure": "a calculated one, made by putting other elements into a structure from the Materials Project or the Crystallography Open Database and relaxing it with the learned potential PET-OMat"}, "ground_state": {"method": "r²SCAN", "program": "dft", "energy_above_hull_meV_per_atom": 0, "magnetic_order": "none"}, "notes_on_the_results": {"notes": ["Without the coupling, neither edge is a threefold level that lies clear of the other bands, so no split-off energy is given."]}, "run_times": {"this_property": ["r²SCAN+SOC single point with band energies (14 atoms, 4×4×4 k-mesh, with a search for the band edges): 98 s on 16 vCPUs (AMD EPYC)."]}}